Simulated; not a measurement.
{"formula": "VCr3Mn4", "space_group": "Pmmm", "property": "orbital make-up of the electronic states", "method": {"name": "r²SCAN, with Löwdin's projections of the states", "program": "our DFT code", "known_error": "In our tests on 61 crystals, our DFT code and VASP agreed within 0.05 eV on a centre and 1 point on a share nine times in ten, but another choice of orbitals often changes a share by 10 to 60% of itself, and typically moves a centre by 0.1 eV, or by 0.3 for an early metal's d and 0.7 for a metal's p."}, "notes": ["Our DFT code projects the states on free atoms' orbitals, made orthogonal by Löwdin's method, and our own script averages over energy, so counts and shares are approximate.", "A shell's centre is the mean energy of the middle 80% of its filled states, over all its element's atoms, and its marks are the means around their 10% and 90% points. Its count includes its share of the bonds, so a formally empty shell has one too.", "Energies are from the Fermi level, and states are counted down to −12 eV, or −17 for V 3d and Cr 3d. A shell may have gaps between its marks, so its centre is a mean and needn't be a level. Weight in a distant band can pull a mark far out, and the centre too.", "Densities of states are of both spins, and are converged to about 5%, except beside narrow peaks and in dips. Those at the Fermi level are averaged over about 0.1 eV, so beside a steep edge they take in its tail.", "The rest of the states lies in shells that aren't named, such as most elements' outer s, or in no orbital, as between the atoms. Most metals' empty p shells aren't projected on, so their neighbours' counts and shares take in part of that weight.", "The remaining notes are on the crystal's structure and ground state.", "r²SCAN can give a metal moments that are too large, or that the real one lacks, and can choose the wrong order.", "r²SCAN's large moments on Cr or Mn made several metals' volumes over 5% too large in our tests."], "structure": {"cell": {"a": 3.05, "b": 4.277, "c": 8.555}, "sites": [["V", "1a", 0, 0, 0], ["Cr", "1c", 0, 0, 0.5], ["Cr", "2r", 0, 0.5, 0.2522], ["Mn", "1f", 0.5, 0.5, 0], ["Mn", "1h", 0.5, 0.5, 0.5], ["Mn", "2s", 0.5, 0, 0.2469]], "relaxed_in": "r²SCAN", "starting_structure": "a calculated one from the Alexandria database"}, "values": {"filled_shells": {"V 3d": {"electrons_per_atom": 4.0, "centre_eV": -2.01, "lower_mark_eV": -3.9, "upper_mark_eV": -0.9}, "Cr 3d": {"electrons_per_atom": 5.1, "centre_eV": -2.79, "lower_mark_eV": -4.3, "upper_mark_eV": -1.3}, "Mn 3d": {"electrons_per_atom": 5.6, "centre_eV": -3.41, "lower_mark_eV": -4.6, "upper_mark_eV": -1.8}}, "states_at_the_fermi_level_per_eV_per_atom": 0.44, "mean_states_per_eV_per_atom_in_ranges_from_the_fermi_level": {"−1.5 to 0 eV": 0.56, "−0.3 to 0 eV": 0.35, "0 to 0.3 eV": 0.64, "0 to 1.5 eV": 1.35}, "shares_at_the_fermi_level_percent": {"Cr 3d": 51, "Mn 3d": 19, "V 3d": 7, "the rest": 23}, "states_at_the_fermi_level_per_eV_per_atom_of_its_element": {"V 3d": 0.24, "Cr 3d": 0.59, "Mn 3d": 0.17}}, "ground_state": {"method": "r²SCAN", "program": "our DFT code", "energy_above_hull_meV_per_atom": 0, "magnetic_order": "ferrimagnetic"}, "notes_on_the_results": {"notes": ["Within 1.5 eV of the Fermi level the density of states, per eV and atom and averaged over about 0.1 eV, is highest (1.98) at +0.85 eV. Within 1.5 eV of the Fermi level it is lowest (0.32) at −0.30 eV."]}, "run_times": {"this_property": ["Our DFT code, r²SCAN single point with density of states (8 atoms, 384 k-points, 2,520-point k-mesh for the density of states, spin-polarised): 37 s on 16 vCPUs (AMD EPYC)."]}}